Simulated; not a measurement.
{"material": "P2₁/m Nb₂Se₃(10-1) on Fd-3m LaNi₂(100)", "family": "joints between two conductors", "design": {"substrate": "LaNi2", "film": "Nb2Se3", "fit": 1}, "method": "One abrupt interface between two stoichiometric slabs in vacuum, at 0 K, with the film strained to the substrate. Indices are on the axes of each space group's standard setting. Each crystal was relaxed beforehand in r²SCAN+rVV10 in VASP. The learned potential PET-MAD ranked its faces and endings, and with D3 chose the arrangement, and but for magnetic metals and some other magnets set the film's thinning and inner displacements and each slab's far face, which DFT holds as they are. r²SCAN+rVV10 in our DFT code (PAW, 480 eV, dipole correction) relaxed up to 6 Å on each side of the interface, and the same atoms of each slab alone, for up to three pairs of endings. The values are those of the pair with the highest work of separation less the cost of its two cuts, which is the potential's less what the bare slabs gain in DFT.", "check_against_measurements": {"summary": "The works were compared with published values for 30 pairs. The 6 pairs of solid elements, whose values rest on estimated surface energies, were 0.27 J/m² off (root mean square), but the 24 of a metal on a carbide, nitride or boride, mostly measured as liquid drops and then raised by 28% (the median by which the solid metals' calculated surface energies exceed their liquids' measured surface tensions), were 1.3 J/m² too high on average, and their differences hardly beat predicting none (1.15 against 1.26 J/m²). The work functions of 41 faces, nearly all of elements, were 0.31 eV off, and 0.11 eV too low on average. Works between other compounds, and the distance, are unchecked. About a fifth of the library was added after this comparison: most of its magnets, ordered alloys and semimetals, every crystal of over 24 atoms, and those with Pr, Nd or a noble gas.", "properties": {"work of separation": {"bar": "missed, with an error in a change of 1.18 J/m², against a bar of 0.45 and 1.44 for predicting no change", "least_change_taken_as_resolved": "1.45 J/m²"}, "contact potential": {"bar": "missed, with an error in a change of 0.41 eV, against a bar of 0.30 and 0.82 for predicting no change", "least_change_taken_as_resolved": "0.45 eV"}}}, "warnings": ["Nothing tests how far the two crystals would react in time, or whether this interface could be grown. Other faces, endings or oxygen contents can give very different values."], "substrate": {"formula": "LaNi2", "space_group": "Fd-3m", "lattice_lengths_A": [7.277, 7.277, 7.277], "face": "(100)", "cells_in_the_ending": 1, "outer_planes_before_relaxing": "Ni₂, La at 0.9 Å, Ni₂ at 1.8 Å, La at 2.7 Å", "on_the_relaxed_bare_face": "each element's outermost atom lies at a depth of 0.0 Å for La and 0.0 Å for Ni", "bare_work_function_eV": 3.44}, "film": {"formula": "Nb2Se3", "space_group": "P2_1/m", "lattice_lengths_A": [6.554, 3.453, 9.237], "face": "(10-1)", "cells_in_the_ending": 1, "outer_planes_before_relaxing": "Se₂, NbSe at 0.6 Å, Nb₂ at 1.8 Å, NbSe at 3.1 Å", "on_the_relaxed_bare_face": "each element's outermost atom lies at a depth of 0.0 Å for Se and 1.0 Å for Nb", "note": "The lattice lengths are the unstrained crystal's, and the bare levels the strained film's.", "bare_work_function_eV": 4.86}, "fit": "3 cells of Nb₂Se₃(10-1) on 4 of LaNi₂(100), with [101] along [011], in 105.9 Å² and 144 atoms; the film is strained by +3.3% and −0.7% in the plane and −0.7% along its normal", "values": {"work_of_separation_J_per_m2": 1.69, "shortest_distance_across_A": 2.29, "contact_potential_eV": 1.42}, "standard_errors": {}, "definitions": {"work_of_separation_J_per_m2": "The energy to part the interface into two relaxed slabs, with the film still strained.", "shortest_distance_across_A": "The shortest distance between an atom of the substrate and one of the film.", "contact_potential_eV": "The film's work function less the substrate's, on the bare faces that join."}, "search": ["the learned potential PET-MAD, with D3's dispersion, relaxed 56 placings of 3 pairs of endings, and has a work of separation of 1.84 J/m² for this one", "LaNi₂ ends, before relaxing and in one cell of its face, in Ni₂, La at 0.9 Å, Ni₂ at 1.8 Å, La at 2.7 Å", "Nb₂Se₃ ends, before relaxing and in one cell of its face, in Se₂, NbSe at 0.6 Å, Nb₂ at 1.8 Å, NbSe at 3.1 Å"], "other_endings": ["in the same DFT with LaNi₂ ending in La, Ni at 0.9 Å, Ni₂ at 2.7 Å (the cut goes through a plane of Ni₂, and leaves it partly filled, with Ni), which ranks 0.13 J/m² behind: contact potential +2.21 eV and work of separation 1.57 J/m², with a bare work function of 2.65 eV for LaNi₂ and Se–Ni nearest across (its joined cell's furthest atom, of La, moved 2.70 Å; less sure, for a rearranged joined cell, a rearranged bare slab and a slab that may have changed form)", "in the same DFT with LaNi₂ ending in La, Ni₂ at 0.9 Å, La at 1.8 Å, Ni₂ at 2.7 Å, which ranks 0.16 J/m² behind: contact potential +2.32 eV and work of separation 1.45 J/m², with a bare work function of 2.54 eV for LaNi₂ and Se–La nearest across (its joined cell's furthest atom, of La, moved 3.39 Å; less sure, for a rearranged joined cell and a rearranged bare slab)"], "bonding": "shortest distance across 2.29 Å (Se–Ni, the film's atom first); contacts within 1.17 times their covalent radii and 0.7 Å of both atoms' shortest: Se–Ni 7.6 per nm² at 2.29–2.61 Å, Se–La 4.7 per nm² at 2.88–3.09 Å, Nb–Ni 3.8 per nm² at 2.90–2.98 Å, Nb–La 0.9 per nm² at 3.44 Å", "structure": {"cell_A": [[10.291, 0.0, 0.0], [0.0, 10.291, 0.0], [0.0, 0.0, 38.4]], "symbols": "La Ni Ni La Ni Ni La Ni Ni La Ni Ni La Ni Ni La Ni Ni La Ni Ni La Ni Ni La Ni Ni La Ni Ni La Ni Ni La Ni Ni La Ni Ni La Ni Ni La Ni Ni La Ni Ni La Ni Ni La Ni Ni La Ni Ni La Ni Ni La Ni Ni La Ni Ni La Ni Ni La Ni Ni La Ni Ni La Ni Ni La Ni Ni La Ni Ni Se Se Se Nb Nb Nb Nb Se Se Se Se Se Se Nb Nb Nb Nb Se Se Se Se Se Se Nb Nb Nb Nb Se Se Se Se Se Se Nb Nb Nb Nb Se Se Se Se Se Se Nb Nb Nb Nb Se Se Se Se Se Se Nb Nb Nb Nb Se Se Se", "substrate_atoms": 84, "positions_from_the_learned_potential_A": [[2.57, 10.28, 7.68], [0.0, 3.89, 8.77], [10.29, 1.24, 8.77], [2.57, 2.56, 9.54], [3.81, 10.29, 10.43], [1.34, 10.29, 10.43], [0.0, 2.57, 11.37], [2.57, 1.29, 12.26], [2.57, 3.85, 12.26], [0.0, 0.0, 13.16], [1.29, 2.57, 14.07], [3.86, 2.57, 14.07], [2.58, 10.24, 14.97], [10.24, 3.85, 15.88], [10.24, 1.31, 15.89], [2.49, 2.57, 16.65], [3.92, 10.27, 17.51], [1.22, 10.26, 17.54], [0.04, 2.62, 19.04], [2.54, 1.18, 19.09], [2.52, 3.98, 19.09], [2.57, 5.13, 7.68], [0.0, 9.04, 8.77], [10.29, 6.39, 8.77], [2.57, 7.71, 9.54], [3.81, 5.14, 10.43], [1.34, 5.14, 10.43], [0.0, 7.72, 11.37], [2.57, 6.44, 12.26], [2.57, 9.0, 12.26], [-0.0, 5.15, 13.16], [1.29, 7.72, 14.07], [3.86, 7.72, 14.07], [2.58, 5.2, 14.98], [10.26, 8.97, 15.89], [10.26, 6.48, 15.88], [2.6, 7.72, 16.84], [3.92, 5.17, 17.5], [1.22, 5.18, 17.53], [0.05, 7.73, 19.14], [2.61, 6.37, 19.21], [2.62, 9.07, 19.23], [7.72, 10.28, 7.68], [5.15, 3.89, 8.77], [5.15, 1.24, 8.77], [7.72, 2.56, 9.54], [8.95, 10.29, 10.43], [6.48, 10.29, 10.43], [5.15, 2.57, 11.37], [7.72, 1.29, 12.26], [7.72, 3.85, 12.26], [5.15, -0.0, 13.16], [6.43, 2.57, 14.07], [9.0, 2.57, 14.07], [7.72, 10.29, 15.03], [5.16, 3.83, 15.88], [5.16, 1.32, 15.88], [7.71, 2.57, 16.88], [9.05, 0.01, 17.71], [6.42, 0.01, 17.63], [4.94, 2.6, 18.97], [7.71, 1.27, 19.38], [7.73, 3.89, 19.35], [7.72, 5.13, 7.68], [5.15, 9.04, 8.77], [5.15, 6.39, 8.77], [7.72, 7.71, 9.54], [8.95, 5.14, 10.43], [6.48, 5.14, 10.43], [5.15, 7.72, 11.37], [7.72, 6.44, 12.26], [7.72, 9.0, 12.26], [5.15, 5.15, 13.16], [6.43, 7.72, 14.07], [9.0, 7.72, 14.07], [7.72, 5.15, 15.03], [5.21, 8.96, 15.88], [5.21, 6.48, 15.88], [7.82, 7.73, 16.91], [9.05, 5.16, 17.68], [6.43, 5.14, 17.62], [5.31, 7.71, 19.04], [7.8, 6.27, 19.48], [7.8, 9.17, 19.49], [4.02, 7.67, 30.56], [7.42, 5.95, 30.72], [0.23, 7.67, 30.21], [2.1, 5.95, 29.76], [5.5, 5.95, 29.05], [7.98, 7.67, 28.88], [1.06, 7.67, 27.71], [2.99, 5.96, 27.44], [6.05, 7.67, 27.25], [9.28, 5.96, 27.1], [1.2, 7.67, 24.8], [4.46, 5.95, 24.71], [7.47, 7.67, 24.38], [9.4, 5.98, 24.15], [2.53, 6.03, 23.06], [4.99, 7.67, 22.91], [8.38, 7.68, 22.0], [0.07, 5.97, 21.72], [3.09, 7.68, 21.12], [6.39, 5.94, 21.35], [4.02, 4.24, 30.56], [7.42, 2.52, 30.72], [0.23, 4.24, 30.21], [2.1, 2.52, 29.76], [5.5, 2.52, 29.05], [7.98, 4.24, 28.88], [1.06, 4.24, 27.71], [2.99, 2.53, 27.44], [6.05, 4.24, 27.25], [9.28, 2.53, 27.1], [1.2, 4.26, 24.82], [4.53, 2.53, 24.76], [7.48, 4.26, 24.39], [9.37, 2.53, 24.23], [2.58, 2.52, 23.15], [5.03, 4.24, 22.94], [8.48, 4.29, 22.04], [0.1, 2.52, 21.93], [3.07, 4.22, 21.28], [6.61, 2.52, 21.36], [4.02, 0.81, 30.56], [7.42, 9.38, 30.72], [0.23, 0.81, 30.21], [2.1, 9.38, 29.76], [5.5, 9.38, 29.05], [7.98, 0.81, 28.88], [1.06, 0.81, 27.71], [2.99, 9.39, 27.44], [6.05, 0.81, 27.25], [9.28, 9.39, 27.1], [1.2, 0.79, 24.82], [4.46, 9.38, 24.72], [7.48, 0.79, 24.39], [9.4, 9.36, 24.16], [2.53, 9.34, 23.06], [5.02, 0.82, 22.95], [8.48, 0.75, 22.05], [0.09, 9.38, 21.74], [3.09, 0.84, 21.27], [6.39, 9.42, 21.37]], "relaxed_positions_A": [[2.57, 10.28, 7.68], [0.0, 3.89, 8.77], [10.29, 1.24, 8.77], [2.57, 2.56, 9.54], [3.81, 10.29, 10.43], [1.34, 10.29, 10.43], [0.0, 2.57, 11.37], [2.57, 1.29, 12.26], [2.57, 3.85, 12.26], [0.0, 0.0, 13.16], [1.29, 2.57, 14.07], [3.86, 2.57, 14.07], [2.57, 10.24, 14.98], [10.24, 3.84, 15.88], [10.24, 1.3, 15.89], [2.5, 2.57, 16.67], [3.93, 10.26, 17.55], [1.23, 10.27, 17.57], [0.0, 2.58, 19.07], [2.55, 1.15, 19.13], [2.55, 3.99, 19.13], [2.57, 5.13, 7.68], [0.0, 9.04, 8.77], [10.29, 6.39, 8.77], [2.57, 7.71, 9.54], [3.81, 5.14, 10.43], [1.34, 5.14, 10.43], [0.0, 7.72, 11.37], [2.57, 6.44, 12.26], [2.57, 9.0, 12.26], [0.0, 5.15, 13.16], [1.29, 7.72, 14.07], [3.86, 7.72, 14.07], [2.57, 5.2, 14.98], [10.26, 8.97, 15.89], [10.26, 6.46, 15.89], [2.58, 7.72, 16.87], [3.92, 5.17, 17.55], [1.23, 5.16, 17.56], [0.05, 7.71, 19.19], [2.63, 6.38, 19.26], [2.64, 9.04, 19.28], [7.72, 10.28, 7.68], [5.15, 3.89, 8.77], [5.15, 1.24, 8.77], [7.72, 2.56, 9.54], [8.95, 10.29, 10.43], [6.48, 10.29, 10.43], [5.15, 2.57, 11.37], [7.72, 1.29, 12.26], [7.72, 3.85, 12.26], [5.15, 0.0, 13.16], [6.43, 2.57, 14.07], [9.0, 2.57, 14.07], [7.71, 10.27, 15.01], [5.15, 3.84, 15.88], [5.15, 1.3, 15.88], [7.69, 2.57, 16.85], [9.06, 0.0, 17.72], [6.41, 0.01, 17.66], [4.92, 2.58, 19.01], [7.72, 1.27, 19.37], [7.72, 3.86, 19.36], [7.72, 5.13, 7.68], [5.15, 9.04, 8.77], [5.15, 6.39, 8.77], [7.72, 7.71, 9.54], [8.95, 5.14, 10.43], [6.48, 5.14, 10.43], [5.15, 7.72, 11.37], [7.72, 6.44, 12.26], [7.72, 9.0, 12.26], [5.15, 5.15, 13.16], [6.43, 7.72, 14.07], [9.0, 7.72, 14.07], [7.71, 5.16, 15.01], [5.2, 8.96, 15.9], [5.19, 6.47, 15.89], [7.82, 7.72, 16.93], [9.06, 5.14, 17.71], [6.41, 5.13, 17.65], [5.28, 7.7, 19.07], [7.8, 6.29, 19.48], [7.8, 9.13, 19.49], [4.03, 7.69, 30.64], [7.43, 5.97, 30.8], [0.25, 7.68, 30.29], [2.12, 5.97, 29.84], [5.51, 5.97, 29.13], [8.0, 7.68, 28.96], [1.08, 7.69, 27.79], [3.01, 5.97, 27.52], [6.07, 7.68, 27.33], [9.3, 5.97, 27.19], [1.2, 7.69, 24.85], [4.47, 6.0, 24.79], [7.51, 7.69, 24.43], [9.44, 5.99, 24.2], [2.55, 5.98, 23.13], [5.05, 7.69, 22.96], [8.39, 7.69, 22.03], [0.1, 5.98, 21.76], [3.1, 7.69, 21.23], [6.4, 5.95, 21.4], [4.03, 4.26, 30.64], [7.43, 2.54, 30.8], [0.25, 4.25, 30.29], [2.12, 2.53, 29.84], [5.51, 2.54, 29.13], [8.0, 4.25, 28.96], [1.08, 4.26, 27.79], [3.01, 2.54, 27.52], [6.07, 4.25, 27.33], [9.3, 2.54, 27.19], [1.18, 4.27, 24.89], [4.55, 2.54, 24.79], [7.5, 4.28, 24.46], [9.39, 2.54, 24.27], [2.57, 2.54, 23.21], [5.05, 4.31, 23.02], [8.48, 4.36, 22.11], [0.09, 2.54, 21.95], [3.1, 4.21, 21.34], [6.67, 2.54, 21.35], [4.03, 0.83, 30.64], [7.43, 9.4, 30.8], [0.25, 0.82, 30.29], [2.12, 9.4, 29.84], [5.51, 9.4, 29.13], [8.0, 0.82, 28.96], [1.08, 0.83, 27.79], [3.01, 9.4, 27.52], [6.07, 0.82, 27.33], [9.3, 9.4, 27.19], [1.18, 0.81, 24.89], [4.47, 9.38, 24.79], [7.5, 0.8, 24.47], [9.43, 9.39, 24.21], [2.55, 9.41, 23.13], [5.05, 0.77, 23.02], [8.48, 0.73, 22.11], [0.1, 9.4, 21.77], [3.12, 0.88, 21.33], [6.4, 9.42, 21.4]], "largest_force_eV_per_A": 0.072}, "run_times": ["structure search with the learned potential PET-MAD and D3 (144 atoms): 324 s on 16 vCPUs (Intel Xeon).", "r²SCAN+rVV10 relaxation of a slab in our DFT code, 7 runs (60 to 144 atoms): 73 to 726 s each on 16 vCPUs (AMD EPYC, Intel Xeon).", "r²SCAN+rVV10 single point of a slab in our DFT code, 3 runs (144 atoms): 258 to 328 s each on 60 vCPUs (AMD EPYC).", "r²SCAN+rVV10 single point of a slab in our DFT code, 4 runs (60 to 84 atoms): 85 to 289 s each on 16 vCPUs (AMD EPYC, Intel Xeon)."]}